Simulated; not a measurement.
{"formula": "YTiO3F", "space_group": "C2/m", "property": "relaxed structure and formation energy", "method": {"name": "r²SCAN", "program": "dft", "known_error": "On oxides and halides in our tests, it missed measured formation enthalpies by 0.07 eV per atom and volumes by 1% on average. Its competing phases and elements may have used any of our builds. Put on one zero, their energies agreed within 0.13 meV per atom in nine of ten, but about one magnetic run in fifty ended in another state."}, "notes": ["A learned potential took the relaxation's first steps, and DFT finished it. No distortion of lower symmetry was looked for, except any that an order of spins or orbitals brings, so the crystal may be unstable against one.", "The hull is built from a list of measured and predicted phases of these elements, in the same method. Most of those were relaxed by a learned potential and then loosely by DFT, which in a few left the potential's cell as it was.", "In our tests the cohesive energies of 22 transition metals missed by 0.4 eV per atom on average, and a compound carries its elements' errors in proportion.", "A label such as O1 counts that element's sites, in the structure's order.", "Our list of phases has no other structure of this formula, so none was compared.", "In a wide-gap oxide of Ti, V, Nb, Ta, Mo or W, the gap in r²SCAN is typically 0 to 15% below the measured edge of absorption, by our tests."], "values": {"formation_energy_eV_per_atom": -3.747, "energy_above_hull_meV_per_atom": 38, "cohesive_energy_eV_per_atom": 6.78, "band_gap_eV": 3.97, "gap_is_direct": false, "least_direct_gap_eV": 4.07, "density_g_per_cm3": 4.16, "volume_Å3_per_atom": 13.55, "magnetic_order": "none", "dimensions_of_bonding": 3, "is_polar": false, "nearest_neighbours_Å": {"Ti–O": 1.83, "Y–O": 2.17, "Y–F": 2.26}, "neighbours": {"Y": "4 O (1 at 2.17, 2 at 2.19 and 1 at 2.50 Å) and 3 F (1 at 2.26 and 2 at 2.44 Å)", "Ti": "6 O at 1.83 to 2.18 Å", "O1": "3 Ti (2 at 1.95 and 1 at 2.18 Å) and 1 Y at 2.50 Å", "O2": "1 Ti at 1.87 Å and 2 Y at 2.19 Å", "O3": "2 Ti at 1.83 and 2.07 Å and 1 Y at 2.17 Å", "F": "3 Y (1 at 2.26 and 2 at 2.44 Å)"}, "shortest_distances_of_other_pairs_Å": {"Ti–Ti": 3.04, "Y–Ti": 3.32, "Y–Y": 3.73}, "lowest_mixture_of_other_formulas": [{"formula": "Y2Ti2O7", "space_group": "P2_1", "share_of_atoms": 0.611, "formation_energy_eV_per_atom": -3.655, "structure_is_by_analogy": true}, {"formula": "YF3", "space_group": "Pnma", "share_of_atoms": 0.222, "formation_energy_eV_per_atom": -4.486, "structure_is_from": "the Materials Project"}, {"formula": "TiO2", "space_group": "I4_1/amd", "share_of_atoms": 0.167, "formation_energy_eV_per_atom": -3.326, "structure_is_from": "the Materials Project"}], "energy_above_that_mixture_meV_per_atom": 38}, "structure": {"cell": {"a": 9.974, "b": 3.73, "c": 9.06, "beta": 105.25}, "sites": [["Y", "4i", 0.2376, 0, 0.1812], ["Ti", "4i", 0.384, 0, 0.5801], ["O", "4i", 0.1736, 0, 0.4306], ["O", "4i", 0.3625, 0, 0.779], ["O", "4i", 0.4256, 0, 0.3678], ["F", "4i", 0.1595, 0, 0.9232]], "relaxed_in": "r²SCAN", "before_relaxation": {"source": "a calculated one, made by putting other elements into a structure from the Materials Project or the Crystallography Open Database and relaxing it with the learned potential PET-OMat", "space_group": "C2/m", "cell": {"a": 10.107, "b": 3.759, "c": 9.086, "beta": 105.62}, "sites": [["Y", "4i", 0.2366, 0, 0.1816], ["Ti", "4i", 0.3851, 0, 0.5818], ["O", "4i", 0.1736, 0, 0.4293], ["O", "4i", 0.3631, 0, 0.781], ["O", "4i", 0.4255, 0, 0.3664], ["F", "4i", 0.16, 0, 0.9232]]}}, "notes_on_the_results": {"notes": ["Through its 4 O and 3 F, Y shares edges with 4 Y and 3 Ti, and a corner with 1 Ti. Through its 6 O, Ti shares edges with 3 Y and 3 Ti, and corners with 1 Y and 2 Ti (Ti–O–Ti 147°).", "The formation energy is relative to hcp Y (ferromagnetic in r²SCAN, unlike the real metal; the moments lower that metal by about 40 meV per Y atom), ω-Ti (lower in r²SCAN than its usual form), O₂ molecules and F₂ molecules.", "The Y₂Ti₂O₇ in the mixture lies 9 meV per atom below a measured form, which is in space group Fd-3m (COD 4030878).", "The TiO₂ in the mixture lies 14 meV per atom below its usual form, which is in space group P4_2/mnm (COD 9001681).", "No moments survive from a start with parallel spins.", "The band gap is indirect, from a point near k = (0.2, 0.3, −0.49) to the zone-boundary point k = (1, 0, 0). The least direct gap lies at the zone-boundary point k = (1, 0, −0.5). Here k is in the reciprocal axes of the conventional cell."]}, "run_times": {"relaxation_and_ground_state": ["r²SCAN single point, 2 runs (12 atoms): 12 s (72 k-points, spin-polarised) and 15 s (240 k-points) on 4 vCPUs (AMD EPYC).", "r²SCAN relaxation (12 atoms, 72 k-points, 6 steps): 8 s on 16 vCPUs (AMD EPYC).", "r²SCAN single point with band energies (12 atoms, 72 k-points, bands at 113 k-points): 9 s on 16 vCPUs (AMD EPYC).", "r²SCAN single point with band energies, 2 runs (12 atoms, 72 k-points): 8 s (bands at 15 k-points) and 10 s (bands at 25 k-points) on 4 vCPUs (AMD EPYC).", "Together these used 7.5 vCPU-minutes."]}}